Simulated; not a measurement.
{"film": "Mo", "face": "Mo(110)", "precursor": "MoF5", "co_reactants": ["NH3"], "about": "A calculated cycle of thermal atomic layer deposition (ALD), in growth on one face of the film itself, so it says nothing of nucleation on another material. Its values are calculated, and use a measurement only where they say so. The precursor and the process may never have been tried, and volatility wasn't calculated. * marks an adsorbed species, (g) a gas and (s) a solid. Formulas show which atoms are joined, and no multiple bonds.", "caveat": "In rev-vdW-DF2's tests of this slab with Cl, CO and an adatom, a finer k-mesh than the energies' moved an energy of adsorption by up to 0.03 eV (1.5%), a wider cell (where the site was the same) by 0.02 eV (0.8%), and more held layers by 0.02 eV (0.9%), where the percentages are of those energies' mean size.", "series": ["Thermal ALD on Mo(110) with NH3, in which the metal's precursor changes", "Thermal ALD on Mo(110) from MoF5, in which the co-reactant changes", "Thermal ALD from MoF5 and NH3, in which the film or its face changes"], "conditions": "MoF5 at 10 Pa for 2 s, then NH3 at 100 Pa for 10 s, each followed by 5 s in vacuum. Single MoF5 units are in equilibrium with larger molecules, which are taken to land as such units with no barrier.", "method": {"slab": "The slab was cut from the crystal at rev-vdW-DF2's lattice (a = 3.149 Å), and is 6.7 Å thick, with its lowest 50% of atoms held.", "dft": "Plane-wave PAW DFT in our DFT code. Each adsorbed fragment and each step was calculated alone on a slab about 11 to 14 Å wide. Learned potentials proposed poses and paths, and rev-vdW-DF2 gave the structures and the adsorbates' harmonic vibrations. r²SCAN+rVV10, optB88-vdW and RPBE are single points on those. optB88-vdW is close kin to rev-vdW-DF2, so their agreement shows little. RPBE has no dispersion, and can leave a molecule unbound on those structures, which acts as a false barrier to its landing, so its kinetics means little for bulky precursors.", "network": "The steps were listed by rule: the loss of each ligand, the scissions of small fragments, chosen transfers of H and of ligands, and the ways to volatile products. A step outside that list may be faster. A metal complex or silane that any of our cycles doses is taken only in the pose in which it lands, even where a step makes it on the face. Some have a form that is lower by 0.2 to about 2 eV, so such a step can be far too slow.", "rates": "Harmonic transition-state theory, on the adsorbates' own modes less a saddle's lowest, with those under 50 cm⁻¹ raised to that, and ideal gases with their full entropy. There's no tunnelling, and equivalent paths count once. Diffusion and a molecule's landing in its adsorbed state are assumed to have no barrier. An atom joins or leaves a solid, with no barrier, as a bare adatom. On a flat face a lone one usually lies well above the solid, so the last ligand may leave more easily at a real step or island. A metal atom can also do so with one of the face's O, as at a kink, and in a further run with one halogen. Either can give etching, which may or may not be real. Where DFT's layers of a compound film's own elements, or of Al or Zn, gather into islands, atoms also pass straight between those and the solids, which can speed etching as well as growth, though a step's values are a lone adatom's. Other atoms first have to leave theirs.", "simulation": "Our own mean-field rate equations, with 15 sites a nm² and nothing fitted to measurements, ran from the clean face for up to 100 cycles. Residues can go on building up for thousands, so even a growth that isn't marked as still changing may later fall, or stop. By-products never return, one with a metal, Si or B but no C or H leaves no faster than its vapour pressure in that functional allows (where it isn't also a reactant, and the calculated solids and 100 Pa of O2 can make it up; RPBE's is often many powers of ten above the others', and can give false etching), and the face keeps its structure. In a cycle, residues stay on top and block the face, and a solid that their chemical potentials favour is only noted. The precursor was also run by itself, on the steps that all its cycles on this face share, and once more with its metal's carbides, nitrides, oxides and phosphides free to grow and one atomic layer of the film within reach. Any carbon of its own can also become graphite, with no barrier, in a third such run, and in no other. In those three its own O, and its N except on a nitride, are crowded as its other fragments are. No other solid has a surface of its own, so the model can miss the growth of an oxide that ends a real window. The cycles ended sooner only where they repeated exactly, or were very slow to integrate. Any others are marked as still changing if their deposit varied by over 5% plus 0.005 atoms a nm² in the last 30, unless they swing. A swing's mean can depend on the time steps. Bare foreign adatoms that are under 1e-20 a site name no solid, unless the face also holds islands of them, or bare carbon chains.", "crowding": "A fragment's binding weakens as in DFT's layers of it, or of one with the same two or more atoms other than H, and steeply beyond the densest, which a small cell can make too sharp for a large ligand. Any other, and NH3, is raised by the layer's spreading pressure times its van der Waals footprint, and if it's volatile by at most its binding. Any attraction in DFT's layers is left out, unless single atoms gather into islands. A gas with a calculated vapour pressure counts as volatile above 1e-4 Pa, a sharp switch that can itself start or stop the growth. Only this cycle's own layers lend their curves, so another cycle on this face may crowd the same fragment differently. A molecule that may lie on top of the layer takes almost no room, so one that evaporates slowly can pile up past a layer. A metal complex's saddle is raised as its reactants are, and any other by the mean of its two sides. There are no hydrogen bonds between unlike species, so NH3 and H2O are hindered too much. In 5678 of our rev-vdW-DF2 calculations of a fragment or a saddle in a layer of another, made after this rule was chosen, the mean rise was 0.52 eV, and 0.80 eV by this rule, whose mean error was 0.50 eV (77% of the rises' mean size). 40% of those layers were of O, CO, Cl or F, and 75% on pure metals. A full layer can jam, since a step's products need their whole size in it, which can give a false lack of growth. Growth can be very sensitive to those sizes: making one residue 7% smaller cut one cycle's a hundredfold, and giving fragments that differ only in H their own sizes, in place of one, moved some onsets by over 200 K, in several functionals alike. The model also assumes that H crowds only H, that bare metal atoms crowd only each other, that a co-reactant's own O, N, halogen, Si, B, Al or Zn species crowd only each other (but for O beside a halide or oxide precursor), and that all the rest crowd each other. In DFT's layers those groups do crowd each other. The assumption stands in for a real layer's defects and for reactions on top of it, so the groups' amounts can add up to more than a real face holds. One further run has a single group."}, "checks_against_measurements": ["This model missed our pass mark against published processes (70% of each outcome right, and temperatures within 50 K, better than guessing their median and 75% in order). So did an earlier version, whose cases guided its changes. It ran at its own doses, on flat faces, and is fitted to no case, but wasn't built blind to any. Growth counted, self-limited or not, at any temperature that the paper tried, unless one foreign solid stayed favoured. The figures are rev-vdW-DF2's. Its new cases are too few for a pass. Of 6 processes that grew the metal, it grew it in 3, but all of those are just old cases with one more dose. In 6 that grew an oxide or a nitride, it grew no metal, but nothing else either. For 7 precursors, its temperatures of decomposition were a mean 219 K from the published ones (42% of the absolute temperature; +162 K with its sign), or 120 K (23%; +40 K) if their carbon can become graphite, against 85 K for guessing their median. Many of the published ones are only upper bounds, and one is disputed. On the old cases, which are no test of the changes, it grew the metal in 19 of the 24 that did (RPBE in 4, and rev-vdW-DF2 in 2 if every adsorbate crowds every other), and wrongly in 3 of the 11 that didn't. It was off by 78 K (16%; +58 K) in 18 lowest reported temperatures of growth, against 47 K for guessing, and by 267 K (50%; +255 K) in 8 of decomposition, or 126 K (24%; +37 K) with graphite, against 86 K. Temperatures outside 50 to 650 °C count as those ends, and without graphite 9 of the 15 precursors didn't decompose below 650 °C. Most of the processes that grew the metal burn the ligands of Ru, Rh or Ir, and none confirms the model's growth from a chloride, or of a silicide or an aluminide.", "Against the tabulated enthalpies of 26 whole reactions of 12 precursors (halides, carbonyls and RuO₄), for each molecule of precursor, the mean absolute error was 1.57 eV (47% of the mean size) in rev-vdW-DF2, 1.59 (47%) in r²SCAN+rVV10, 1.94 (57%) in optB88-vdW and 1.76 (52%) in RPBE. Every one was too far uphill in every method, so the methods' spread doesn't show this error. VASP repeated three of them in all but RPBE, and was a further 0.05 to 0.36 eV uphill (2% to 13% of the error). In rev-vdW-DF2, 93 differences between them of over 0.3 eV (5.1 on average) were 15% off, and 95% had the right sign. So rev-vdW-DF2 missed our pass mark (0.5 eV and 15%). For 3 that burn two precursors' ligands, the mean absolute error was 5.53 eV (8.9% of the mean size) in rev-vdW-DF2, 4.46 (7.1%) in r²SCAN+rVV10, 5.67 (9.1%) in optB88-vdW and 4.88 (7.8%) in RPBE. So rev-vdW-DF2 missed our pass mark (the same).", "Against 15 barriers of small molecules on Ru, Rh, Ir and NiAl, derived from measurements (three are those of functionals that match molecular beams, one of them RPBE), the mean absolute error was 0.41 eV (46% of the mean size) in rev-vdW-DF2, 0.50 (55%) in r²SCAN+rVV10, 0.35 (39%) in optB88-vdW and 0.16 (18%) in RPBE. On average rev-vdW-DF2 put the 7 from the gas 0.56 eV (77%) too low, the 5 splittings on the surface 0.29 eV (31%) too low and the 3 recombinations 0.28 eV (22%) too high. In rev-vdW-DF2, 29 differences between them of over 0.2 eV (0.87 on average) were 58% off, and 86% had the right sign. So rev-vdW-DF2 missed our pass mark (0.2 eV and 25%, with differences under 50% off and 85% right in sign). RPBE met it. Trends between faces are barely tested. No measured case had a halogen, a precursor or a large ligand, or was on Mo or a silicide.", "Against 9 binding energies of H, O and small molecules on Ru, Rh and Ir, derived from measurements, the mean absolute error was 0.33 eV (29% of the mean size) in rev-vdW-DF2, 0.49 (43%) in r²SCAN+rVV10, 0.33 (29%) in optB88-vdW and 0.29 (25%) in RPBE. In rev-vdW-DF2, all of them were too strong. RPBE's error is mostly that of NH₃ and two alkanes, which it binds too weakly or not at all. In rev-vdW-DF2, 7 differences between them of over 0.2 eV (0.61 on average) were 25% off, and 100% had the right sign. So rev-vdW-DF2 missed our pass mark (0.2 eV and 25%, with differences under 50% off and 85% right in sign). Trends between faces are barely tested. No measured case had a halogen, a precursor or a large ligand, or was on Mo or a compound."], "this_network": {"fragments": 22, "steps": {"with a saddle": 29, "dropped, since a fragment of theirs falls apart by itself": 2}, "layers": 6}, "how_steps_are_given": "Each functional's list is the reaction energy and the barrier (electronic, in eV), and log10 of the rate constant per second at 200, 300 and 400 °C. All are for the bare face, and count from reactants that lie apart, so crowding changes them. A rate is the constant times each reactant's coverage, and a landing's is for one site at its dose's pressure. The bonds and the prefactor are rev-vdW-DF2's, and the prefactor goes with the electronic barrier at 300 °C. The lists of fastest steps rank only scissions, chosen transfers and desorption, and not additions or most other reverse steps, which may be faster.", "cycle": {"simulation": "rev-vdW-DF2's at 475 °C", "outcome": "self-limited growth", "its last cycle's balance for each Mo atom, to two figures, without traces but with side reactions, which an endless supply of gas can make huge": "8.8 MoF5(g) + 24 NH3(g) → Mo(s) + 3.8 MoF6(g) + 4.1 MoF4(g) + 33 H2(g) + 12 N2(g) + 5.3 HF(g)", "doubt": "For its gases to leave at 475 °C, the model's crowding has to weaken their binding: MoF4's by at least 1.3 eV. On a real face they may stay, or react in another way.", "route": "One closed route along that cycle's net flows, for one unit of Mo. Others run beside it, so its net reaction needn't be the balance.", "net": {"reaction": "MoF5(g) + 5/3 NH3(g) → Mo(s) + 5/6 N2(g) + 5 HF(g)", "electronic energy, and free energy at 200, 300 and 400 °C with each gas at 1 bar, in eV": {"rev-vdW-DF2": [2.03, -0.03, -0.41, -0.81], "r²SCAN+rVV10": [2.51, 0.46, 0.07, -0.32], "optB88-vdW": [2.32, 0.27, -0.12, -0.51], "RPBE": [2.01, -0.04, -0.43, -0.82]}, "agreement": "The functionals disagree on the sign at 300 °C, where they differ by up to 0.50 eV, or 194% of its mean size.", "by_other_methods": {"about": "Enthalpy at 298 K, partly from measurement. The gases and the solid's free atoms are in each method, in Gaussians, with rev-vdW-DF2's vibrations. The atoms condense by their elements' measured enthalpies of sublimation (CRC Handbook, 2000), and a compound forms from its elements in rev-vdW-DF2. It has no spin–orbit coupling, whose lowering of a heavy atom would put deposition further downhill. No rate or simulation uses it. Against the tabulated enthalpies of 12 reductions of gaseous halides and oxides by H₂, the mean absolute error was 0.46 eV (20% of the mean size) in ωB97M-V, 0.55 (23%) in ωB97M(2) and 0.35 (15%) in CCSD(T). So ωB97M-V missed our pass mark (0.5 eV and 15%). On the 26 reactions by which the slabs' methods were checked, the mean absolute error was 0.72 eV (21% of the mean size) in ωB97M-V, 0.85 (25%) in ωB97M(2) and 0.32 (9.4%) in CCSD(T). On the 3 that burn ligands, the mean absolute error was 1.68 eV (2.7% of the mean size) in ωB97M-V, 1.68 (2.7%) in ωB97M(2) and 0.32 (2.1%) in CCSD(T) (on the 1 that gave a value). No scored case had Rh or Ir.", "enthalpy_at_25_°C_eV": {"CCSD(T)": -0.29, "ωB97M-V": 0.35, "ωB97M(2)": 0.41}}}, "doses": [{"dose": "MoF5", "sum": "MoF5(g) → Mo(s) + 5 F*", "steps": [{"step": "MoF5(g) → MoF5*", "rev-vdW-DF2": [-4.0, 0.0, 3.8, 3.7, 3.7], "r²SCAN+rVV10": [-4.52, 0.0, 3.6, 3.7, 3.7], "optB88-vdW": [-4.08, 0.0, 3.8, 3.7, 3.7], "RPBE": [-2.62, 0.0, 3.8, 3.7, 3.7]}, {"step": "MoF5* → MoF4* + F*, with no saddle by assumption", "note": "Many starts of MoF5* fell apart as they relaxed on the learned potential PET-MAD, so the simulation lets it split and rejoin with no saddle, beside any path that has one. DFT didn't test that.", "reaction_energy_eV": {"rev-vdW-DF2": -0.63, "r²SCAN+rVV10": -0.6, "optB88-vdW": -0.64, "RPBE": -0.44}}, {"step": "MoF4* → MoF3* + F*", "rev-vdW-DF2": [-0.1, 0.51, 7.5, 8.5, 9.1], "r²SCAN+rVV10": [-0.07, 0.53, 7.3, 8.3, 9.0], "optB88-vdW": [-0.1, 0.49, 7.7, 8.6, 9.3], "RPBE": [-0.23, 0.56, 7.0, 8.0, 8.7], "bonds_at_the_saddle": "Mo–F 2.97 Å", "log10_prefactor": 12.9}, {"step": "MoF3* → MoF2* + F*", "rev-vdW-DF2": [-0.44, 0.35, 9.0, 9.7, 10.1], "r²SCAN+rVV10": [-0.51, 0.34, 9.2, 9.8, 10.2], "optB88-vdW": [-0.47, 0.33, 9.2, 9.8, 10.3], "RPBE": [-0.25, 0.53, 7.1, 8.1, 8.8], "bonds_at_the_saddle": "Mo–F 2.26 Å", "log10_prefactor": 12.8}, {"step": "MoF2* → MoF* + F*", "rev-vdW-DF2": [0.3, 0.93, 4.0, 5.7, 6.9], "r²SCAN+rVV10": [0.25, 0.94, 3.9, 5.6, 6.8], "optB88-vdW": [0.3, 0.93, 4.0, 5.7, 7.0], "RPBE": [0.15, 0.79, 5.5, 6.9, 8.0], "bonds_at_the_saddle": "Mo–F 2.29 Å", "log10_prefactor": 13.9}, {"step": "MoF* → Mo* + F*", "rev-vdW-DF2": [0.16, 0.58, 6.5, 7.6, 8.3], "r²SCAN+rVV10": [0.12, 0.62, 6.1, 7.2, 8.0], "optB88-vdW": [0.13, 0.55, 6.8, 7.8, 8.5], "RPBE": [0.41, 0.72, 5.0, 6.3, 7.3], "bonds_at_the_saddle": "Mo–F 2.80 Å", "log10_prefactor": 12.7}, {"step": "Mo* → Mo(s)", "reaction_energy_eV": {"rev-vdW-DF2": -1.12, "r²SCAN+rVV10": -1.18, "optB88-vdW": -1.03, "RPBE": -0.99}}]}, {"dose": "NH3", "sum": "5/3 NH3(g) + 5 F* → 5/6 N2(g) + 5 HF(g)", "steps": [{"step": "NH3(g) → NH3*", "times": "5/3", "rev-vdW-DF2": [-1.12, 0.0, 5.3, 5.2, 5.2], "r²SCAN+rVV10": [-1.21, 0.0, 5.3, 5.2, 5.2], "optB88-vdW": [-1.12, 0.0, 5.3, 5.2, 5.2], "RPBE": [-0.67, 0.0, 5.3, 5.2, 5.2]}, {"step": "NH3* + N* → NH2* + NH*", "times": "5/3", "rev-vdW-DF2": [-0.63, 0.58, 7.3, 8.1, 8.7], "r²SCAN+rVV10": [-0.65, 0.62, 7.0, 7.8, 8.4], "optB88-vdW": [-0.62, 0.6, 7.1, 7.9, 8.5], "RPBE": [-0.45, 0.7, 6.1, 7.1, 7.8], "bonds_at_the_saddle": "N–H 1.22 Å, N–H 1.45 Å", "log10_prefactor": 13.2}, {"step": "NH2* → NH* + H*", "times": "5/3", "rev-vdW-DF2": [-0.92, 0.52, 9.3, 10.0, 10.5], "r²SCAN+rVV10": [-1.03, 0.5, 9.5, 10.1, 10.6], "optB88-vdW": [-0.89, 0.59, 8.5, 9.3, 9.9], "RPBE": [-0.81, 0.62, 8.2, 9.1, 9.7], "bonds_at_the_saddle": "N–H 1.27 Å", "log10_prefactor": 14.5}, {"step": "NH* → H* + N*", "times": "10/3", "rev-vdW-DF2": [-0.2, 1.16, 2.6, 4.5, 5.9], "r²SCAN+rVV10": [-0.25, 1.21, 2.1, 4.1, 5.5], "optB88-vdW": [-0.2, 1.22, 2.0, 4.0, 5.4], "RPBE": [-0.2, 1.19, 2.4, 4.3, 5.7], "bonds_at_the_saddle": "N–H 1.30 Å", "log10_prefactor": 14.8}, {"step": "F* + H* → HF*", "times": "5", "rev-vdW-DF2": [1.68, 1.78, -4.8, -1.6, 0.7], "r²SCAN+rVV10": [1.88, 1.99, -7.1, -3.4, -0.9], "optB88-vdW": [1.73, 1.84, -5.5, -2.2, 0.2], "RPBE": [1.46, 1.62, -3.2, -0.2, 1.9], "bonds_at_the_saddle": "F–H 1.16 Å", "log10_prefactor": 14.1}, {"step": "HF* → HF(g)", "times": "5", "rev-vdW-DF2": [0.32, 0.32, 10.9, 11.4, 11.7], "r²SCAN+rVV10": [0.41, 0.41, 9.9, 10.6, 11.0], "optB88-vdW": [0.32, 0.32, 10.8, 11.3, 11.6], "RPBE": [0.05, 0.05, 13.0, 13.1, 13.1], "log10_prefactor": 14.2}, {"step": "2 N* → N2*", "times": "5/6", "rev-vdW-DF2": [1.97, 2.59, -13.7, -8.9, -5.6], "r²SCAN+rVV10": [2.1, 2.78, -15.8, -10.7, -7.0], "optB88-vdW": [2.07, 2.63, -14.1, -9.3, -5.8], "RPBE": [2.01, 2.6, -13.8, -9.0, -5.6], "bonds_at_the_saddle": "N–N 1.82 Å", "log10_prefactor": 13.8}, {"step": "N2* → N2(g)", "times": "5/6", "rev-vdW-DF2": [1.61, 1.61, -0.6, 2.4, 4.4], "r²SCAN+rVV10": [1.8, 1.8, -2.6, 0.7, 3.0], "optB88-vdW": [1.5, 1.5, 0.6, 3.3, 5.2], "RPBE": [0.78, 0.78, 8.3, 9.7, 10.6], "log10_prefactor": 16.5}]}]}, "competing_reactions": {"fastest_steps_of_each_reactant_and_ligand": {"MoF5*": [{"step": "MoF5* → MoF4* + F*", "rev-vdW-DF2": [-0.63, 0.09, 11.3, 11.4, 11.6], "r²SCAN+rVV10": [-0.6, 0.08, 11.4, 11.6, 11.7], "optB88-vdW": [-0.64, 0.09, 11.3, 11.5, 11.6], "RPBE": [-0.44, 0.13, 10.9, 11.1, 11.3], "bonds_at_the_saddle": "Mo–F 2.15 Å", "log10_prefactor": 12.3}, {"step": "MoF5* → MoF5(g)", "rev-vdW-DF2": [4.0, 4.0, -23.3, -16.0, -11.0], "r²SCAN+rVV10": [4.52, 4.52, -28.8, -20.6, -14.8], "optB88-vdW": [4.08, 4.08, -24.1, -16.7, -11.6], "RPBE": [2.62, 2.62, -8.6, -3.9, -0.6], "log10_prefactor": 19.2}], "NH3*": [{"step": "NH3* + N* → NH2* + NH*", "values": "as above"}, {"step": "NH3* → NH2* + H*", "rev-vdW-DF2": [-0.83, 0.76, 5.8, 6.9, 7.7], "r²SCAN+rVV10": [-0.9, 0.78, 5.7, 6.8, 7.6], "optB88-vdW": [-0.82, 0.82, 5.2, 6.4, 7.3], "RPBE": [-0.65, 0.92, 4.1, 5.5, 6.5], "bonds_at_the_saddle": "N–H 1.33 Å", "log10_prefactor": 13.6}, {"step": "NH3* → NH3(g)", "rev-vdW-DF2": [1.12, 1.12, 4.3, 6.2, 7.5], "r²SCAN+rVV10": [1.21, 1.21, 3.3, 5.4, 6.8], "optB88-vdW": [1.12, 1.12, 4.3, 6.2, 7.4], "RPBE": [0.67, 0.67, 9.1, 10.2, 10.8], "log10_prefactor": 16.0}]}, "the_precursor_alone": {"about": "One dose and purge of the precursor on the clean face at 400 °C, in rev-vdW-DF2's simulation.", "gases_given_off_less_taken_up_per_nm2": {"MoF5(g)": -5.7, "MoF4(g)": 1.6, "MoF6(g)": 1.3}, "left_on_each_nm2": {"F*": 14}, "doubt": "For its gases to leave at 400 °C, the model's crowding has to weaken their binding: MoF4's by at least 1.6 eV. On a real face they may stay, or react in another way.", "one_of_its_routes": "MoF5(g) → 1/2 MoF6(g) + 1/2 MoF4(g)", "steps": [{"step": "MoF5(g) → MoF5*", "values": "as above"}, {"step": "MoF5* → MoF4* + F*, with no saddle by assumption", "times": "1/2", "values": "as above"}, {"step": "MoF5* + F* → MoF6*", "times": "1/2", "rev-vdW-DF2": [1.88, -13.0, -8.2, -4.9], "r²SCAN+rVV10": [1.93, -12.4, -7.8, -4.5], "optB88-vdW": [1.82, -11.8, -7.3, -4.1], "RPBE": [1.62, 1.92, -6.4, -2.8, -0.3], "bonds_at_the_saddle": "Mo–F 3.35 Å", "log10_prefactor": 14.0}, {"step": "MoF6* → MoF6(g)", "times": "1/2", "rev-vdW-DF2": [2.59, 2.59, -11.7, -7.1, -3.8], "r²SCAN+rVV10": [3.37, 3.37, -20.0, -13.9, -9.7], "optB88-vdW": [2.81, 2.81, -14.0, -8.9, -5.4], "RPBE": [1.46, 1.46, 0.3, 2.9, 4.6], "log10_prefactor": 15.7}, {"step": "MoF4* → MoF4(g)", "times": "1/2", "rev-vdW-DF2": [4.34, 4.34, -26.1, -18.2, -12.7], "r²SCAN+rVV10": [4.5, 4.5, -27.8, -19.6, -13.9], "optB88-vdW": [4.35, 4.35, -26.2, -18.3, -12.8], "RPBE": [2.77, 2.77, -9.4, -4.5, -1.0], "log10_prefactor": 19.9}]}, "by_thermodynamics": {"about": "Each reactant's most favourable overall reaction by itself or with the film, whatever its rate, among the calculated solids and this network's gases, by rev-vdW-DF2's free energy at 300 °C.", "MoF5": {"reaction": "MoF5(g) → 1/6 Mo(s) + 5/6 MoF6(g)", "electronic energy, and free energy at 200, 300 and 400 °C with each gas at 1 bar, in eV": {"rev-vdW-DF2": [-0.58, -0.21, -0.13, -0.06], "r²SCAN+rVV10": [-0.43, -0.06, 0.01, 0.08], "optB88-vdW": [-0.53, -0.16, -0.09, -0.02], "RPBE": [-0.28, 0.09, 0.17, 0.24]}, "agreement": "The functionals disagree on the sign at 300 °C, where they differ by up to 0.30 eV."}, "NH3": {"reaction": "2 Mo(s) + NH3(g) → Mo2N(s) + 3/2 H2(g)", "electronic energy, and free energy at 200, 300 and 400 °C with each gas at 1 bar, in eV": {"rev-vdW-DF2": [-0.29, -0.78, -0.82, -0.86], "r²SCAN+rVV10": [-0.12, -0.61, -0.64, -0.69], "optB88-vdW": [-0.35, -0.84, -0.88, -0.92], "RPBE": [0.37, -0.12, -0.16, -0.2]}, "agreement": "The functionals agree on the sign at 300 °C, where they differ by up to 0.72 eV, or 115% of its mean size."}}, "decomposition_in_the_gas": {"method": "Single points in Gaussian bases in our DFT code, on PBE0-D3(BJ) structures, for the single steps that a search with the learned potential OrbMol-v2 found likeliest. Saddles have transition-state theory's rates, and bonds that break without one a ceiling, from rejoining at every collision. The rates are for 10 Pa of the vapour in 100 Pa of N2, and are forward ones alone, so less is lost where the products rejoin. Surfaces, chains and routes of several steps aren't counted, and can be far faster. Against 5 measured rates of silanes' and aluminium alkyls' eliminations at high pressure, the rates were off by a mean factor of 18.1 in ωB97M-V, 19.8 in PBE0-D3(BJ) and 86.0 in r²SCAN-D4. As free-energy barriers, in ωB97M-V, 8 differences between them of over 0.2 eV (0.68 on average) were 29% off, and 100% had the right sign. So ωB97M-V missed our pass mark (tenfold, with differences under 50% off and 85% right in sign). No transition metal's rate was checked, nor the slowing at low pressure. These rates aren't in the simulation.", "MoF5": {"fastest_at_400_°C": "MoF5 → MoF4 + F", "log10 of a ceiling on the calculated channels' forward rate per second at 200, 300 and 400 °C": {"ωB97M-V": [-25.5, -18.1, -12.9], "PBE0-D3(BJ)": [-25.1, -17.8, -12.7], "r²SCAN-D4": [-29.7, -21.5, -15.8], "ωB97M(2)": [-26.7, -18.9, -13.6], "CCSD(T)": [-25.3, -17.9, -12.8]}, "notes_on_the_results": {"doubts": ["The splitting of Mo2F10 or Mo3F15 isn't counted as decomposition. In ωB97M-V, 0.483% of the formula units in 10 Pa are single MoF5 at 100 °C, and 100% at 400 °C. The total lacks their reactions with each other, and the oligomers' own channels."]}}, "NH3": {"fastest_at_400_°C": "NH3 → NH2 + H", "log10 of a ceiling on the calculated channels' forward rate per second at 200, 300 and 400 °C": {"ωB97M-V": [-38.2, -29.6, -23.6], "PBE0-D3(BJ)": [-36.8, -28.6, -22.7], "r²SCAN-D4": [-36.3, -28.1, -22.3], "ωB97M(2)": [-38.4, -29.8, -23.8], "CCSD(T)": [-37.9, -29.4, -23.5]}}}}, "simulated_growth": {"about": "Simulated every 25 °C. Growth is the metal's atoms a nm² in the last cycle, and counts from 0.15. It's unlimited, as in chemical vapour deposition, if it's over 30 or if a dose of the precursor by itself still deposits over a quarter as much after 200 to 1,900 s of it, on the shared steps, which lack any traps or routes that this cycle's add. That deposit may then still be changing, by tenfold or more. What one reactant deposits otherwise is named at about that share, and etching is a net loss of the metal. Such rates assume an endless supply of gas. Self-limited growth needn't be saturated, since the cycle may clear the residues that stop a reactant by itself. A window is where growth is self-limited, the metal's share of the deposit is within 9 at.% of the film's, the precursor doesn't go on depositing with its residues, and no foreign solid is named. One is named only if it's favoured at the end of every dose (in unlimited growth, of the precursor's), among the elements and the incomplete set of compounds, nearly all binary, that were calculated. The face also has to hold over one atom a nm² of each of its foreign elements, even if only in whole ligands, so a solid may be favoured within a window too. Of several, the one that gains most for each of its atoms is named, though another may be more stable. All four functionals put every checked deposition from a halide, a carbonyl or RuO4 too far uphill, by about half of its enthalpy's mean size, so a lack of growth, or etching, may be false even where they agree.", "doubt": "MoF4 leaves as fast as its vapour pressure in the model allows at 100 °C in rev-vdW-DF2; 175 to 225 °C in r²SCAN+rVV10; 150 to 175 °C in optB88-vdW. That rate is an upper bound, and the pressure can be several powers of ten off, so any etching, onset or end of growth there is unsure. Growth counts as self-limited at 525 to 650 °C in r²SCAN+rVV10; 500 to 650 °C in optB88-vdW, though it's unlimited at a lower temperature. Only thresholds tell the two apart, so it may still rise in step with the dose. Up to 400 °C the film is etched as MoF4 in only some functionals (325 to 400 °C in RPBE), so that may be their error.", "rev-vdW-DF2": {"outcomes": {"50 to 400 °C": "no growth of Mo, with solid MoN favoured", "425 °C": "no growth of Mo, with solid Mo2N favoured", "450 °C": "no growth of Mo", "475 to 650 °C": "self-limited growth"}, "°C": [100, 150, 200, 250, 300, 350, 400], "Mo in a cycle": [0, 0, 0, 0, 0, 0, 0], "Mo from the precursor alone": [0, 0, 0, 0, 0, 0, 0], "at_400_°C_where_the_cycles_give_no_growth": {"left_on_each_nm2": {"F*": 14, "N*": 8.7}, "most_limiting_step": "F* + H* → HF*, in the dose and purge of NH3. Its barrier on the bare face is 1.78 eV. Made ten times faster both ways, it raises the growth a few cycles later from 0.0018 to 0.14, the most of 14 tried that pile up no residue. Over the last 20 of 200 more cycles the mean growth is 0.14 with that haste, and 0.0018 without."}}, "r²SCAN+rVV10": {"outcomes": {"50 °C": "no growth of Mo", "75 to 150 °C": "no growth of Mo, with solid MoN favoured", "175 to 225 °C": "unlimited growth, with solid MoN favoured", "250 to 475 °C": "no growth of Mo, with solid MoN favoured", "500 °C": "no growth of Mo", "525 to 650 °C": "self-limited growth"}, "°C": [100, 150, 200, 250, 300, 350, 400], "Mo in a cycle": [0, 0.098, 0.7, 0, 0, 0, 0], "Mo from the precursor alone": [0.011, 0.073, 0.73, 0, 0, 0, 0], "at_150_°C_where_the_cycles_give_no_growth": {"left_on_each_nm2": {"N*": 11, "F*": 9.7, "H*": 7.6, "MoF5*": 1.2}, "most_limiting_step": "MoF5* + F* → MoF6*, in the dose and purge of MoF5. Made ten times faster both ways, it raises the growth a few cycles later from 0.098 to 0.62, the most of 6 tried that pile up no residue. Over the last 20 of 200 more cycles the mean growth is 0.62 with that haste, and 0.098 without."}}, "optB88-vdW": {"outcomes": {"50 to 125 °C": "no growth of Mo, with solid MoN favoured", "150 °C": "unlimited growth, with solid MoN favoured", "175 to 400 °C": "no growth of Mo, with solid MoN favoured", "425 to 450 °C": "no growth of Mo, with solid Mo2N favoured", "475 °C": "no growth of Mo", "500 to 650 °C": "self-limited growth"}, "°C": [100, 150, 200, 250, 300, 350, 400], "Mo in a cycle": [0.011, 0.27, 0, 0, 0, 0, 0], "Mo from the precursor alone": [0.021, 0.23, 0, 0, 0, 0, 0], "at_125_°C_where_the_cycles_give_no_growth": {"left_on_each_nm2": {"N*": 11, "F*": 8.7, "MoF4*": 0.79, "MoF5*": 0.59}, "most_limiting_step": "MoF5* + F* → MoF6*, in the dose and purge of MoF5. Made ten times faster both ways, it raises the growth a few cycles later from 0.091 to 0.49, the most of 5 tried that pile up no residue. Over the last 20 of 200 more cycles the mean growth is 0.49 with that haste, and 0.091 without."}}, "RPBE": {"outcomes": {"50 to 300 °C": "no growth of Mo", "325 to 650 °C": "etching"}, "°C": [100, 150, 200, 250, 300, 350, 400], "Mo in a cycle": [0, 0, 0, 0, 0, -0.62, -0.49], "Mo from the precursor alone": [0, 0, 0, 0, 0, 0, -0.5], "still_changing_in_the_last_cycle": "300 °C", "at_300_°C_where_the_cycles_give_no_growth": {"left_on_each_nm2": {"F*": 14, "N*": 8.0}}}, "rev-vdW-DF2, if every adsorbate crowds every other": {"50 to 500 °C": "no growth of Mo", "525 to 600 °C": "etching", "625 to 650 °C": "no growth of Mo"}, "rev-vdW-DF2, if a metal atom can join or leave the film with one halogen, as at a kink": {"50 to 400 °C": "no growth of Mo, with solid MoN favoured", "425 °C": "no growth of Mo, with solid Mo2N favoured", "450 to 650 °C": "self-limited growth"}}, "one_simulated_cycle": {"about": "Cycle 100 of rev-vdW-DF2's simulation at 475 °C, on each nm². Only the largest amounts are given.", "doses": [{"dose": "MoF5", "gases_given_off_less_taken_up": {"MoF5(g)": -3.4, "MoF4(g)": 1.6, "MoF6(g)": 1.5, "N2(g)": 0.076}, "left_after_its_purge": {"F*": 14, "N*": 7.7}}, {"dose": "NH3", "gases_given_off_less_taken_up": {"H2(g)": 13, "NH3(g)": -9.2, "N2(g)": 4.5, "HF(g)": 2.0}, "left_after_its_purge": {"F*": 12, "N*": 7.9}}]}, "simulated_window_up_to_400_°C": {"rev-vdW-DF2": "none", "r²SCAN+rVV10": "none", "optB88-vdW": "none", "RPBE": "none", "agreement": "No functional has one.", "rev-vdW-DF2, if every adsorbate crowds every other": "none", "rev-vdW-DF2, if a metal atom can join or leave the film with one halogen, as at a kink": "none", "solids_within_a_cycle": "At 475 °C rev-vdW-DF2 favours solid MoN after NH3, by 0.17 eV an atom. The model keeps such atoms on top, for another dose to remove, so a real film may be less pure, or that solid."}}